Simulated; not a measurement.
{"formula": "LaAu3Sc4O12", "space_group": "Im-3", "property": "lattice thermal conductivity", "of": {"temperature_K": 600}, "method": {"name": "the phonons' Boltzmann equation with three-phonon, four-phonon and isotope scattering, and wave-like tunnelling between branches, on forces from r²SCAN", "program": "The DFT code, phono3py 4.13 and FourPhonon 1.3, with our own scripts for the force constants", "known_error": "In our test of r²SCAN near 300 K on 44 crystals that are bonded in three dimensions, it lay typically 13% above single crystals' measured values and 50% above polycrystals', and one in ten was off by a factor of 2."}, "notes": ["The crystal is taken as perfectly ordered, and any mixing of its elements on one kind of site, as in a solid solution, would usually lower the conductivity, and greatly if their masses differ widely.", "The conductivity is a mean over directions, for the perfect lattice as it is at 0 K, whether or not that survives to this temperature.", "The force constants were fitted to the forces in 50 randomly displaced supercells, with Born charges found by perturbation theory with r²SCAN.", "The strongest bonds set the cubic forces' share, which says little of a loosely held atom.", "The carriers' medians are weighted by the heat that each mode carries, and that of the free path needn't be the product of the other two. These medians follow whichever modes still carry the heat, so more scattering can raise them.", "Branches are counted from the lowest at each wavevector.", "The phonons' mesh has 343 wavevectors, and a listed mode's share of the heat is that of all its equivalent wavevectors together. The modes nearest Γ also stand for the longer waves that the mesh misses, so their shares, and those of the lowest frequencies, depend on the mesh.", "Tunnelling between branches is in the conductivity, and is left out of the shares of the heat and of the medians.", "Wavevectors q are in the reciprocal axes of the conventional cell.", "The values leave out spin–orbit coupling.", "The remaining notes are on the crystal's structure and ground state.", "In our tests on compounds of Rh, Ir, Pd, Pt or Au with oxygen or a halogen, the gap in r²SCAN was typically 30 to 50% narrower than HSE06's, which may itself be too wide."], "structure": {"cell": {"a": 7.845}, "sites": [["La", "2a", 0, 0, 0], ["Au", "6b", 0, 0.5, 0.5], ["Sc", "8c", 0.25, 0.25, 0.25], ["O", "24g", 0, 0.1654, 0.3018]], "relaxed_in": "r²SCAN", "starting_structure": "a calculated one from the Alexandria database"}, "values": {"conductivity_W_per_m_K": 7.1, "isotopically_pure_conductivity_W_per_m_K": 7.2, "conductivity_in_100_nm_grains_W_per_m_K": 4.7, "frequency_below_which_heat_is_carried_in_100_nm_grains_cm-1": {"50%": 82, "90%": 247}, "percent_of_heat_by_the_lowest_three_branches_in_100_nm_grains": 67, "lattice_thermal_diffusivity_mm2_per_s": 2.2, "isochoric_heat_capacity_MJ_per_m3_K": 3.2, "heat_carriers": {"median_free_path_nm": 43, "median_speed_km_per_s": 3.2, "median_lifetime_ps": 15, "percent_of_heat_capacity_that_carries_half_the_heat": 0.72}, "frequency_below_which_heat_is_carried_cm-1": {"50%": 63, "90%": 200}, "percent_of_heat_by_frequency_cm-1": {"0 to 50": 27, "50 to 100": 52, "100 to 150": 6, "150 to 200": 5, "200 to 250": 4, "250 to 300": 3, "over 300": 3}, "percent_of_heat_by_branch": {"1": 21, "2": 36, "3": 22, "4": 2, "5": 1, "6": 1, "7 to 60": 18}, "modes_that_carry_the_most_heat": [{"branch": 3, "at": "q = (1/7, 1/7, 0)", "equivalent_wavevectors": 12, "frequency_cm-1": 53, "speed_km_per_s": 5.8, "lifetime_ps": 24, "percent_of_heat": 13.7}, {"branch": 2, "at": "q = (1/7, 1/7, 0)", "equivalent_wavevectors": 12, "frequency_cm-1": 29, "speed_km_per_s": 3.4, "lifetime_ps": 64, "percent_of_heat": 11.8}, {"branch": 3, "at": "q = (2/7, 1/7, 1/7)", "equivalent_wavevectors": 24, "frequency_cm-1": 86, "speed_km_per_s": 4.4, "lifetime_ps": 9.5, "percent_of_heat": 4.5}, {"branch": 1, "at": "q = (1/7, 1/7, 0)", "equivalent_wavevectors": 12, "frequency_cm-1": 29, "speed_km_per_s": 3.2, "lifetime_ps": 26, "percent_of_heat": 4.5}, {"branch": 2, "at": "q = (2/7, 1/7, 1/7)", "equivalent_wavevectors": 24, "frequency_cm-1": 50, "speed_km_per_s": 3.2, "lifetime_ps": 16, "percent_of_heat": 4.0}, {"branch": 2, "at": "q = (2/7, 0, 0)", "equivalent_wavevectors": 6, "frequency_cm-1": 42, "speed_km_per_s": 3.4, "lifetime_ps": 48, "percent_of_heat": 3.7}, {"branch": 1, "at": "q = (2/7, 0, 0)", "equivalent_wavevectors": 6, "frequency_cm-1": 41, "speed_km_per_s": 3.2, "lifetime_ps": 47, "percent_of_heat": 3.4}, {"branch": 1, "at": "q = (2/7, 1/7, 1/7)", "equivalent_wavevectors": 24, "frequency_cm-1": 49, "speed_km_per_s": 2.9, "lifetime_ps": 15, "percent_of_heat": 3.1}], "heat_capacity_weighted_anharmonic_linewidth_percent_of_frequency": 2.4, "cubic_forces_at_classical_thermal_displacements_percent_of_harmonic": 21, "four_phonon_percent_of_heat_carrying_phonons_scattering": 8, "tunnelling_percent_of_conductivity": 9}, "ground_state": {"method": "r²SCAN", "program": "dft", "energy_above_hull_meV_per_atom": 0, "magnetic_order": "none"}, "notes_on_the_results": {"notes": ["The conductivity would be 8% higher without four-phonon scattering, and 1% higher in the relaxation-time approximation.", "Our own correction for the longest sound waves, which phono3py's mesh samples poorly, gives 15% of the conductivity.", "The grains' walls are taken to scatter every phonon. The conductivity in grains includes 0.61 W/(m K) of tunnelling, which was calculated again with the walls' scattering added to the modes' widths.", "Tunnelling isn't calculated again for the mean values without four-phonon scattering and with one isotope of each element, but is held at 0.61 W/(m K).", "By the fitted force constants, the lowest optical mode at Γ is 91 cm⁻¹, with 44% of its kinetic energy on La and 38% on Au; and the lowest mode of the waves that double the cell, at N, is 78 cm⁻¹, moving the atoms mostly across the wavevector, with 48% of its kinetic energy on La, 34% on Au and 10% on Sc. A mode can be low because its atoms are heavy, so these shares needn't show which atom is held most loosely.", "A separate calculation of its harmonic spectrum, by frozen waves, found no imaginary mode at its own wavevectors."]}, "run_times": {"this_property": ["Drawing of randomly displaced supercells: 2 s on 4 vCPUs (AMD EPYC).", "r²SCAN single point, 46 runs: from 8 s (100 atoms, 2 k-points) to 28 s (100 atoms, 9 k-points) on 16 vCPUs, summing to 12 min.", "r²SCAN single point, 8 runs: from 20 s (60 atoms, 4 k-points) to 30 s (80 atoms, 2 k-points) on 4 vCPUs (AMD EPYC), summing to 3.3 min.", "r²SCAN DFPT permittivity and Born charges with their ground state (20 atoms, 4×4×4 k-mesh, further k-points of its own for the field's response): 13 s on 16 vCPUs (AMD EPYC).", "phono3py and FourPhonon, phonon Boltzmann transport with three-phonon scattering and randomly sampled four-phonon processes, after a fit of force constants to given forces (20 atoms, 343 three-phonon q-points): 3.0 min on 16 vCPUs (Intel Xeon).", "Together these used 4.2 vCPU-hours."]}}